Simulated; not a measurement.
{"formula": "Sr6La3Cu3Ti3O20", "space_group": "Cm", "property": "effective masses", "method": {"name": "r²SCAN without spin–orbit coupling or phonons, as the bare bands' conductivity masses, averaged over each edge's carriers at 300 K", "program": "The DFT code and BoltzTraP2 26.3.1"}, "notes": ["A carrier's mass is the harmonic mean over directions.", "The distance to the next band is the least at one k-point, among the states within 0.1 eV of the edge.", "The moments are held in their order, which a real crystal may have lost at 300 K. Another order, even of nearly the same energy, can halve or double a heavy mass.", "Values are capped at 50 mₑ. A heavier mass is only rough, and the interpolation's noise can make it far too light.", "The remaining notes are on the crystal's structure and ground state.", "r²SCAN can choose the wrong magnetic order, or give one to a crystal that really has none."], "caution": "Some of these results are doubtful; see the notes after them.", "structure": {"cell": {"a": 20.599, "b": 3.882, "c": 11.622, "beta": 100.82}, "sites": [["Sr", "2a", 0, 0, 0], ["Sr", "2a", 0.0018, 0, 0.3234], ["Sr", "2a", 0.0059, 0, 0.6683], ["Sr", "2a", 0.1835, 0, 0.4046], ["Sr", "2a", 0.187, 0, 0.7069], ["Sr", "2a", 0.8221, 0, 0.9427], ["La", "2a", 0.1877, 0, 0.0626], ["La", "2a", 0.8244, 0, 0.5928], ["La", "2a", 0.8257, 0, 0.2778], ["Cu", "2a", 0.4062, 0, 0.1335], ["Cu", "2a", 0.4147, 0, 0.4674], ["Cu", "2a", 0.5953, 0, 0.5277], ["Ti", "2a", 0.4073, 0, 0.7986], ["Ti", "2a", 0.5979, 0, 0.2001], ["Ti", "2a", 0.6019, 0, 0.8592], ["O", "2a", 0.0867, 0, 0.5253], ["O", "2a", 0.104, 0, 0.1952], ["O", "2a", 0.1039, 0, 0.8676], ["O", "2a", 0.3029, 0, 0.4277], ["O", "2a", 0.3046, 0, 0.1129], ["O", "2a", 0.3118, 0, 0.7448], ["O", "2a", 0.4021, 0, 0.9582], ["O", "2a", 0.4121, 0, 0.3053], ["O", "2a", 0.4176, 0, 0.6316], ["O", "2a", 0.5056, 0, 0.1572], ["O", "2a", 0.5058, 0, 0.8394], ["O", "2a", 0.5956, 0, 0.3608], ["O", "2a", 0.5973, 0, 0.696], ["O", "2a", 0.6045, 0, 0.0322], ["O", "2a", 0.7005, 0, 0.905], ["O", "2a", 0.703, 0, 0.2215], ["O", "2a", 0.713, 0, 0.5668], ["O", "2a", 0.9047, 0, 0.1359], ["O", "2a", 0.9077, 0, 0.7946], ["O", "2a", 0.9173, 0, 0.4664]], "relaxed_in": "r²SCAN", "starting_structure": "a calculated one from the Materials Project"}, "values": {"electron_mass_mₑ": 4.9, "electron_masses_by_direction_mₑ": {"along b": 1.9, "along c": 18, "normal to the bc plane": 46}, "electron_density_of_states_mass_mₑ": 5.3, "effective_density_of_conduction_states_at_300_K_per_cm3": 3.1e+20, "distance_to_the_next_conduction_band_of_its_spin_eV": 0.29, "hole_mass_mₑ": 0.89, "hole_masses_by_direction_mₑ": {"along b": 0.43, "along c": 0.96, "normal to the bc plane": "over 50"}, "hole_density_of_states_mass_mₑ": 1.7, "effective_density_of_valence_states_at_300_K_per_cm3": 5.6e+19, "distance_to_the_next_valence_band_of_its_spin_eV": 0.1}, "ground_state": {"method": "r²SCAN", "program": "dft", "energy_above_hull_meV_per_atom": 15, "magnetic_order": "antiferromagnetic"}, "notes_on_the_results": {"notes": ["Holes: 0.43 mₑ along b, 0.96 along c and 160 normal to the bc plane, with a harmonic mean of 0.89. Their density-of-states mass, with all bands and valleys, is 1.70 mₑ. At the edge's own wavevector, the next band of its spin lies 0.14 eV lower. Among the states within 0.1 eV of the edge, that vertical distance falls to about 0.10 eV.", "The gap of these bands, 0.35 eV, is well under HSE06's, 1.66, but HSE06 can overstate the gaps of such compounds, so either may be the nearer.", "The real crystal may be a metal, without these band edges.", "The magnetic cell is twice as large as the crystal's primitive cell. That folds the bands, so the next band can be the same one, brought from another wavevector.", "The remaining notes are on the crystal's structure and ground state.", "The crystal's relaxation began in space group P1 with 35 atoms in the primitive cell, and ended within 0.03 Å of the higher symmetry of space group Cm.", "Without a U, the gap in r²SCAN of a compound with moments on an open d shell can be several times too narrow."], "on_the_method": {"known_error": "We have no test on magnets or on bands as narrow as its electrons', whose masses depend strongly on the functional, and whose real carriers often hop as small polarons."}}, "run_times": {"this_property": ["r²SCAN single point with band energies, 9 runs (70 atoms, 60 k-points, spin-polarised): from 4.4 min (bands at 31 k-points) to 16 min (bands at 160 k-points) on 16 vCPUs (AMD EPYC), summing to 98 min.", "BoltzTraP2, band interpolation and Boltzmann transport (70 atoms, 12 bands, 511 irreducible k-points): 3 s on 4 vCPUs (Intel Xeon).", "Together these used 26 vCPU-hours."]}}